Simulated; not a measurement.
{"material": "amorphous Sc₀.₉Y₀.₁O₁.₅ on GaN", "family": "amorphous insulators on GaN and silicon carbide", "design": {"channel": "GaN", "host": "Sc", "guest": "Y", "share": 0.1, "nitrogen": 0}, "what": "one periodic stack of amorphous Sc₀.₉Y₀.₁O₁.₅ and GaN(0001), with two interfaces", "formula": "Ga120Sc40Y4H18N120O75", "method": "Quenched from the melt with the learned potential PET-MAD, and partly relaxed in r²SCAN with the channel's inner planes held. The barriers use this stack's line-up, HSE06 edges for the channel, and dielectric-dependent PBE0 edges for the vibrating glass. The channel is two mirrored halves, whose backs are capped with hydrogen and face each other across a gap.", "check_against_measurements": {"summary": "Barriers for holes were compared with 18 photoemission values from three groups, mostly of simple oxides on GaN. A change of insulator within one group's values was 0.63 eV off, against 1.03 eV for predicting no change, but among the metal oxides alone it was hardly better than predicting no change. Barriers for electrons failed the same check (1.6 eV off, no better than no change), and oxynitrides, the interface's own dipole and the other properties are unchecked.", "properties": {"barrier for holes": {"bar": "missed, with an error in a change of 0.63 eV, where 0.5 was allowed and predicting no change gives 1.03", "least_change_taken_as_resolved": "0.65 eV"}}, "failed": {"barrier for electrons": "an error in a change of 1.63 eV, against a bar of 0.50 and 1.60 for predicting no change"}}, "known_limit": "Against 12 measured cases on GaN and SiC, ten of this method's conduction edges were within about 0.8 eV, as often high as low. MgO's was about 3 eV too low, and that of an oxide of Al and Ti 1.5 eV too high. So a change in the barrier for electrons between insulators was no better than predicting none.", "caveats": ["By our own rule, a cell is partly crystallised if its cations' strongest Bragg peak is over half a perfect crystal's. Glassy ones have 0.15 to 0.4 of it, and some lie between.", "The hybrid's gaps of these glasses can miss those of real films by about 2 eV either way. Silica's is 9.9 eV against a measured 8.9 (Afanas'ev and Stesmans, 2000), and MgO's barriers on GaN are 2.3 eV for holes and 0.1 for electrons, against a measured 1.2 and 2.8 (Supardan and colleagues, 2019)."], "quench_ps": 13.8, "partly_crystallised": false, "strongest_bragg_peak_of_the_cations": 0.288, "barriers_ev": {"electrons": 1.679, "holes": 1.126}, "r2scan_gap_at_one_k_point_ev": 2.361, "largest_force_left_ev_angstrom": 0.1, "structure_from_learned_potential": {"lattice_angstrom": [[9.567, 5.524, 0.0], [-9.567, 5.524, 0.0], [0.0, 0.0, 47.179]], "sites_fractional": [["Ga", 0.0063, 0.5054, 0.5951], ["Ga", 0.1701, 0.8387, 0.596], ["Ga", 0.0063, 0.0056, 0.5967], ["Ga", 0.1718, 0.3372, 0.5956], ["Ga", 0.3336, 0.6716, 0.5923], ["Ga", 0.3342, 0.1686, 0.5943], ["Ga", 0.5052, 0.5098, 0.5913], ["Ga", 0.6781, 0.845, 0.5924], ["Ga", 0.505, 0.0056, 0.5951], ["Ga", 0.6733, 0.3371, 0.5939], ["Ga", 0.8408, 0.6745, 0.5962], ["Ga", 0.8388, 0.1721, 0.5954], ["N", 0.1676, 0.6729, 0.5807], ["N", 0.3364, 0.0032, 0.5814], ["N", 0.1695, 0.1701, 0.5813], ["N", 0.3339, 0.5036, 0.5802], ["N", 0.5054, 0.8392, 0.5808], ["N", 0.5036, 0.3374, 0.5817], ["N", 0.6763, 0.6753, 0.5804], ["N", 0.8447, 0.0101, 0.5809], ["N", 0.6723, 0.1705, 0.5808], ["N", 0.8387, 0.5059, 0.5816], ["N", 0.0057, 0.8405, 0.5818], ["N", 0.0051, 0.3384, 0.5816], ["Ga", 0.166, 0.6675, 0.5395], ["Ga", 0.3334, 0.9998, 0.5399], ["Ga", 0.1663, 0.1666, 0.54], ["Ga", 0.3322, 0.4996, 0.5391], ["Ga", 0.5009, 0.8346, 0.5394], ["Ga", 0.5003, 0.333, 0.5396], ["Ga", 0.6691, 0.6683, 0.5392], ["Ga", 0.8359, 0.0022, 0.5396], ["Ga", 0.6675, 0.1668, 0.5397], ["Ga", 0.8344, 0.5013, 0.5401], ["Ga", 0.0008, 0.8346, 0.5403], ["Ga", 0.0006, 0.3339, 0.5401], ["N", 0.0, 0.5, 0.5261], ["N", 0.1667, 0.8333, 0.5261], ["N", 0.0, 0.0, 0.5261], ["N", 0.1667, 0.3333, 0.5261], ["N", 0.3333, 0.6667, 0.5261], ["N", 0.3333, 0.1667, 0.5261], ["N", 0.5, 0.5, 0.5261], ["N", 0.6667, 0.8333, 0.5261], ["N", 0.5, 0.0, 0.5261], ["N", 0.6667, 0.3333, 0.5261], ["N", 0.8333, 0.6667, 0.5261], ["N", 0.8333, 0.1667, 0.5261], ["Ga", 0.0, 0.5, 0.4846], ["Ga", 0.1667, 0.8333, 0.4846], ["Ga", 0.0, 0.0, 0.4846], ["Ga", 0.1667, 0.3333, 0.4846], ["Ga", 0.3333, 0.6667, 0.4846], ["Ga", 0.3333, 0.1667, 0.4846], ["Ga", 0.5, 0.5, 0.4846], ["Ga", 0.6667, 0.8333, 0.4846], ["Ga", 0.5, 0.0, 0.4846], ["Ga", 0.6667, 0.3333, 0.4846], ["Ga", 0.8333, 0.6667, 0.4846], ["Ga", 0.8333, 0.1667, 0.4846], ["N", 0.1667, 0.6667, 0.471], ["N", 0.3333, 1.0, 0.471], ["N", 0.1667, 0.1667, 0.471], ["N", 0.3333, 0.5, 0.471], ["N", 0.5, 0.8333, 0.471], ["N", 0.5, 0.3333, 0.471], ["N", 0.6667, 0.6667, 0.471], ["N", 0.8333, 1.0, 0.471], ["N", 0.6667, 0.1667, 0.471], ["N", 0.8333, 0.5, 0.471], ["N", 0.0, 0.8333, 0.471], ["N", 1.0, 0.3333, 0.471], ["Ga", 0.1667, 0.6667, 0.4296], ["Ga", 0.3333, 1.0, 0.4296], ["Ga", 0.1667, 0.1667, 0.4296], ["Ga", 0.3333, 0.5, 0.4296], ["Ga", 0.5, 0.8333, 0.4296], ["Ga", 0.5, 0.3333, 0.4296], ["Ga", 0.6667, 0.6667, 0.4296], ["Ga", 0.8333, 1.0, 0.4296], ["Ga", 0.6667, 0.1667, 0.4296], ["Ga", 0.8333, 0.5, 0.4296], ["Ga", 0.0, 0.8333, 0.4296], ["Ga", 1.0, 0.3333, 0.4296], ["N", 0.0, 0.5, 0.416], ["N", 0.1667, 0.8333, 0.416], ["N", 0.0, 0.0, 0.416], ["N", 0.1667, 0.3333, 0.416], ["N", 0.3333, 0.6667, 0.416], ["N", 0.3333, 0.1667, 0.416], ["N", 0.5, 0.5, 0.416], ["N", 0.6667, 0.8333, 0.416], ["N", 0.5, 0.0, 0.416], ["N", 0.6667, 0.3333, 0.416], ["N", 0.8333, 0.6667, 0.416], ["N", 0.8333, 0.1667, 0.416], ["Ga", 0.0, 0.5, 0.3745], ["Ga", 0.1667, 0.8333, 0.3745], ["Ga", 0.0, 0.0, 0.3745], ["Ga", 0.1667, 0.3333, 0.3745], ["Ga", 0.3333, 0.6667, 0.3745], ["Ga", 0.3333, 0.1667, 0.3745], ["Ga", 0.5, 0.5, 0.3745], ["Ga", 0.6667, 0.8333, 0.3745], ["Ga", 0.5, 0.0, 0.3745], ["Ga", 0.6667, 0.3333, 0.3745], ["Ga", 0.8333, 0.6667, 0.3745], ["Ga", 0.8333, 0.1667, 0.3745], ["N", 0.1667, 0.6667, 0.3609], ["N", 0.3333, 1.0, 0.3609], ["N", 0.1667, 0.1667, 0.3609], ["N", 0.3333, 0.5, 0.3609], ["N", 0.5, 0.8333, 0.3609], ["N", 0.5, 0.3333, 0.3609], ["N", 0.6667, 0.6667, 0.3609], ["N", 0.8333, 1.0, 0.3609], ["N", 0.6667, 0.1667, 0.3609], ["N", 0.8333, 0.5, 0.3609], ["N", 0.0, 0.8333, 0.3609], ["N", 1.0, 0.3333, 0.3609], ["H", 0.3333, 1.0, 0.3393], ["H", 0.1667, 0.1667, 0.3393], ["H", 0.3333, 0.5, 0.3393], ["H", 0.5, 0.8333, 0.3393], ["H", 0.6667, 0.6667, 0.3393], ["H", 0.6667, 0.1667, 0.3393], ["H", 0.8333, 0.5, 0.3393], ["H", 0.0, 0.8333, 0.3393], ["H", 1.0, 0.3333, 0.3393], ["Ga", 0.9994, 0.4993, 0.0014], ["Ga", 0.1618, 0.8339, 0.0009], ["Ga", 0.9948, 0.9997, 0.002], ["Ga", 0.1639, 0.3335, 0.9991], ["Ga", 0.329, 0.6694, 0.0007], ["Ga", 0.3319, 0.1691, 0.9996], ["Ga", 0.496, 0.5008, 0.9964], ["Ga", 0.6624, 0.8362, 0.0011], ["Ga", 0.4963, 0.9991, 0.9989], ["Ga", 0.6657, 0.3327, 0.9991], ["Ga", 0.8326, 0.6629, 0.9983], ["Ga", 0.8299, 0.1665, 0.0011], ["N", 0.1631, 0.6685, 0.0143], ["N", 0.3313, 0.0018, 0.0131], ["N", 0.1649, 0.1683, 0.0133], ["N", 0.3322, 0.5013, 0.0124], ["N", 0.4957, 0.8337, 0.0142], ["N", 0.4983, 0.3368, 0.0124], ["N", 0.6643, 0.6654, 0.0112], ["N", 0.8298, 0.001, 0.0149], ["N", 0.6617, 0.1654, 0.0134], ["N", 0.8312, 0.4988, 0.0134], ["N", 0.9941, 0.8303, 0.014], ["N", 0.9984, 0.332, 0.0141], ["Ga", 0.1665, 0.6671, 0.0554], ["Ga", 0.3336, 0.0005, 0.0547], ["Ga", 0.167, 0.1674, 0.0549], ["Ga", 0.3338, 0.5, 0.0543], ["Ga", 0.4994, 0.8337, 0.0552], ["Ga", 0.5, 0.3343, 0.0542], ["Ga", 0.6663, 0.6657, 0.0539], ["Ga", 0.833, 0.0003, 0.0557], ["Ga", 0.6657, 0.1665, 0.0548], ["Ga", 0.8328, 0.5, 0.0548], ["Ga", 0.9989, 0.8322, 0.0551], ["Ga", 0.0002, 0.333, 0.0552], ["N", 0.0, 0.5, 0.0686], ["N", 0.1667, 0.8333, 0.0686], ["N", 0.0, 0.0, 0.0686], ["N", 0.1667, 0.3333, 0.0686], ["N", 0.3333, 0.6667, 0.0686], ["N", 0.3333, 0.1667, 0.0686], ["N", 0.5, 0.5, 0.0686], ["N", 0.6667, 0.8333, 0.0686], ["N", 0.5, 0.0, 0.0686], ["N", 0.6667, 0.3333, 0.0686], ["N", 0.8333, 0.6667, 0.0686], ["N", 0.8333, 0.1667, 0.0686], ["Ga", 0.0, 0.5, 0.1101], ["Ga", 0.1667, 0.8333, 0.1101], ["Ga", 0.0, 0.0, 0.1101], ["Ga", 0.1667, 0.3333, 0.1101], ["Ga", 0.3333, 0.6667, 0.1101], ["Ga", 0.3333, 0.1667, 0.1101], ["Ga", 0.5, 0.5, 0.1101], ["Ga", 0.6667, 0.8333, 0.1101], ["Ga", 0.5, 0.0, 0.1101], ["Ga", 0.6667, 0.3333, 0.1101], ["Ga", 0.8333, 0.6667, 0.1101], ["Ga", 0.8333, 0.1667, 0.1101], ["N", 0.1667, 0.6667, 0.1237], ["N", 0.3333, 1.0, 0.1237], ["N", 0.1667, 0.1667, 0.1237], ["N", 0.3333, 0.5, 0.1237], ["N", 0.5, 0.8333, 0.1237], ["N", 0.5, 0.3333, 0.1237], ["N", 0.6667, 0.6667, 0.1237], ["N", 0.8333, 1.0, 0.1237], ["N", 0.6667, 0.1667, 0.1237], ["N", 0.8333, 0.5, 0.1237], ["N", 0.0, 0.8333, 0.1237], ["N", 1.0, 0.3333, 0.1237], ["Ga", 0.1667, 0.6667, 0.1651], ["Ga", 0.3333, 1.0, 0.1651], ["Ga", 0.1667, 0.1667, 0.1651], ["Ga", 0.3333, 0.5, 0.1651], ["Ga", 0.5, 0.8333, 0.1651], ["Ga", 0.5, 0.3333, 0.1651], ["Ga", 0.6667, 0.6667, 0.1651], ["Ga", 0.8333, 1.0, 0.1651], ["Ga", 0.6667, 0.1667, 0.1651], ["Ga", 0.8333, 0.5, 0.1651], ["Ga", 0.0, 0.8333, 0.1651], ["Ga", 1.0, 0.3333, 0.1651], ["N", 0.0, 0.5, 0.1787], ["N", 0.1667, 0.8333, 0.1787], ["N", 0.0, 0.0, 0.1787], ["N", 0.1667, 0.3333, 0.1787], ["N", 0.3333, 0.6667, 0.1787], ["N", 0.3333, 0.1667, 0.1787], ["N", 0.5, 0.5, 0.1787], ["N", 0.6667, 0.8333, 0.1787], ["N", 0.5, 0.0, 0.1787], ["N", 0.6667, 0.3333, 0.1787], ["N", 0.8333, 0.6667, 0.1787], ["N", 0.8333, 0.1667, 0.1787], ["Ga", 0.0, 0.5, 0.2202], ["Ga", 0.1667, 0.8333, 0.2202], ["Ga", 0.0, 0.0, 0.2202], ["Ga", 0.1667, 0.3333, 0.2202], ["Ga", 0.3333, 0.6667, 0.2202], ["Ga", 0.3333, 0.1667, 0.2202], ["Ga", 0.5, 0.5, 0.2202], ["Ga", 0.6667, 0.8333, 0.2202], ["Ga", 0.5, 0.0, 0.2202], ["Ga", 0.6667, 0.3333, 0.2202], ["Ga", 0.8333, 0.6667, 0.2202], ["Ga", 0.8333, 0.1667, 0.2202], ["N", 0.1667, 0.6667, 0.2338], ["N", 0.3333, 1.0, 0.2338], ["N", 0.1667, 0.1667, 0.2338], ["N", 0.3333, 0.5, 0.2338], ["N", 0.5, 0.8333, 0.2338], ["N", 0.5, 0.3333, 0.2338], ["N", 0.6667, 0.6667, 0.2338], ["N", 0.8333, 1.0, 0.2338], ["N", 0.6667, 0.1667, 0.2338], ["N", 0.8333, 0.5, 0.2338], ["N", 0.0, 0.8333, 0.2338], ["N", 1.0, 0.3333, 0.2338], ["H", 0.3333, 1.0, 0.2554], ["H", 0.1667, 0.1667, 0.2554], ["H", 0.3333, 0.5, 0.2554], ["H", 0.5, 0.8333, 0.2554], ["H", 0.6667, 0.6667, 0.2554], ["H", 0.6667, 0.1667, 0.2554], ["H", 0.8333, 0.5, 0.2554], ["H", 0.0, 0.8333, 0.2554], ["H", 1.0, 0.3333, 0.2554], ["Sc", 0.505, 0.854, 0.8191], ["O", 0.4433, 0.7457, 0.7309], ["Sc", 0.1099, 0.1144, 0.8327], ["Sc", 0.245, 0.0674, 0.7264], ["O", 0.3476, 0.965, 0.7426], ["O", 0.5373, 0.5321, 0.7295], ["Sc", 0.3508, 0.0153, 0.6589], ["Sc", 0.1575, 0.0083, 0.9421], ["Sc", 0.1687, 0.1767, 0.6625], ["O", 0.3517, 0.8583, 0.6808], ["O", 0.0179, 0.189, 0.8582], ["O", 0.9709, 0.1312, 0.802], ["O", 0.5112, 0.0355, 0.6334], ["O", 0.8405, 0.173, 0.635], ["Y", 0.5028, 0.3612, 0.6526], ["O", 0.3284, 0.1738, 0.9595], ["Sc", 0.1122, 0.6478, 0.8186], ["O", 0.2642, 0.074, 0.8579], ["O", 0.853, 0.3288, 0.6819], ["O", 0.4734, 0.488, 0.9551], ["O", 0.1797, 0.8466, 0.636], ["O", 0.0241, 0.5081, 0.6346], ["O", 0.5106, 0.5333, 0.63], ["O", 0.1135, 0.7178, 0.9077], ["O", 0.1682, 0.4646, 0.9071], ["O", 0.0123, 0.7058, 0.7957], ["Sc", 0.2295, 0.6636, 0.8806], ["O", 0.0681, 0.9156, 0.7425], ["Sc", 0.3176, 0.8392, 0.9378], ["O", 0.337, 0.6836, 0.6312], ["O", 0.1664, 0.3208, 0.6347], ["Sc", 0.3342, 0.2289, 0.7857], ["O", 0.5552, 0.2862, 0.8996], ["Sc", 0.316, 0.666, 0.7652], ["O", 0.2773, 0.3298, 0.8138], ["Sc", 0.5069, 0.3254, 0.9402], ["Sc", 0.3075, 0.5246, 0.8239], ["O", 0.8715, 0.686, 0.6348], ["Sc", 0.689, 0.673, 0.7029], ["O", 0.8259, 0.171, 0.9619], ["Sc", 0.5525, 0.8795, 0.8802], ["O", 0.3929, 0.7627, 0.908], ["O", 0.8953, 0.4265, 0.9099], ["Sc", 0.6725, 0.1682, 0.6593], ["O", 0.4922, 0.9824, 0.9595], ["Sc", 0.0131, 0.3474, 0.8752], ["O", 0.1598, 0.3513, 0.9596], ["O", 0.0304, 0.6713, 0.684], ["O", 0.136, 0.5129, 0.85], ["Sc", 0.5191, 0.0934, 0.7684], ["O", 0.315, 0.6747, 0.9617], ["O", 0.6883, 0.8617, 0.6315], ["Sc", 0.801, 0.1232, 0.8249], ["Sc", 0.0051, 0.0221, 0.7674], ["Sc", 0.1088, 0.8903, 0.8789], ["O", 0.308, 0.8252, 0.798], ["Sc", 0.4879, 0.9241, 0.7133], ["O", 0.1703, 0.0288, 0.7988], ["Sc", 0.0217, 0.3425, 0.6584], ["O", 0.6579, 0.3376, 0.9605], ["O", 0.4607, 0.9797, 0.8518], ["O", 0.5883, 0.0587, 0.9025], ["O", 0.9145, 0.1039, 0.7449], ["O", 0.3556, 0.3321, 0.6901], ["Sc", 0.888, 0.0082, 0.8805], ["Sc", 0.3707, 0.54, 0.7106], ["Sc", 0.0708, 0.5331, 0.7185], ["O", 0.6343, 0.101, 0.7355], ["O", 0.6335, 0.0376, 0.7981], ["Sc", 0.7342, 0.2635, 0.8926], ["O", 0.0038, 0.4933, 0.9625], ["Sc", 0.9626, 0.5979, 0.935], ["O", 0.1601, 0.8438, 0.9614], ["O", 0.9995, 0.9357, 0.9097], ["O", 0.8424, 0.66, 0.9578], ["Sc", 0.1496, 0.8271, 0.7679], ["O", 0.2279, 0.4851, 0.7403], ["O", 0.1665, 0.5164, 0.7952], ["O", 0.4471, 0.6761, 0.7976], ["O", 0.8845, 0.1859, 0.9058], ["O", 0.6891, 0.0252, 0.6853], ["O", 0.6788, 0.3422, 0.6336], ["Y", 0.8508, 0.5106, 0.6607], ["O", 0.6736, 0.4964, 0.6867], ["Sc", 0.8254, 0.175, 0.7188], ["O", 0.532, 0.6717, 0.6842], ["Sc", 0.5184, 0.3548, 0.7154], ["O", 0.1869, 0.1907, 0.7542], ["Sc", 0.429, 0.0947, 0.8837], ["O", 0.4123, 0.7091, 0.8527], ["O", 0.1707, 0.7836, 0.8518], ["Sc", 0.0108, 0.84, 0.6627], ["Y", 0.0724, 0.3176, 0.7672], ["O", 0.6707, 0.8614, 0.9626], ["O", 0.5104, 0.1868, 0.6813], ["O", 0.8188, 0.2748, 0.8541], ["O", 0.8482, 0.8406, 0.6836], ["Sc", 0.8328, 0.9959, 0.6615], ["Sc", 0.6723, 0.0169, 0.9389], ["O", 0.9902, 0.9888, 0.9633], ["Sc", 0.9824, 0.3258, 0.9387], ["O", 0.0011, 0.1732, 0.6808], ["Sc", 0.2005, 0.6878, 0.6598], ["O", 0.187, 0.0196, 0.6838], ["O", 0.7103, 0.9556, 0.849], ["O", 0.7132, 0.8921, 0.9062], ["O", 0.1825, 0.5193, 0.6843], ["O", 0.0099, 0.004, 0.6371], ["O", 0.3271, 0.1715, 0.6343], ["O", 0.9407, 0.3622, 0.739], ["O", 0.4465, 0.1501, 0.8024], ["O", 0.4458, 0.2312, 0.7484], ["Sc", 0.3108, 0.981, 0.8256], ["O", 0.2819, 0.9879, 0.9114], ["Sc", 0.5133, 0.7024, 0.6452], ["Sc", 0.3102, 0.5221, 0.9396], ["Y", 0.816, 0.8261, 0.9393], ["O", 0.9838, 0.9353, 0.8544], ["O", 0.1534, 0.6788, 0.7464]]}, "structure_after_r2scan": {"lattice_angstrom": [[9.567, 5.524, 0.0], [-9.567, 5.524, 0.0], [0.0, 0.0, 47.179]], "sites_fractional": [["Ga", 0.0048, 0.5009, 0.5953], ["Ga", 0.1689, 0.8345, 0.5962], ["Ga", 0.0044, 0.0009, 0.597], ["Ga", 0.1703, 0.3327, 0.5959], ["Ga", 0.332, 0.6677, 0.5926], ["Ga", 0.332, 0.1641, 0.5947], ["Ga", 0.5038, 0.5061, 0.5915], ["Ga", 0.6758, 0.8402, 0.5928], ["Ga", 0.504, 0.0022, 0.5952], ["Ga", 0.6719, 0.3329, 0.5942], ["Ga", 0.8394, 0.67, 0.5962], ["Ga", 0.8371, 0.1678, 0.5957], ["N", 0.1663, 0.6691, 0.581], ["N", 0.3355, 0.9998, 0.5816], ["N", 0.168, 0.166, 0.5815], ["N", 0.3325, 0.4998, 0.5804], ["N", 0.5038, 0.8356, 0.581], ["N", 0.5021, 0.3335, 0.582], ["N", 0.675, 0.6715, 0.5805], ["N", 0.8425, 0.0056, 0.5812], ["N", 0.6713, 0.1671, 0.581], ["N", 0.8375, 0.5017, 0.5818], ["N", 0.0045, 0.8367, 0.582], ["N", 0.0039, 0.3342, 0.5818], ["Ga", 0.1658, 0.6672, 0.5397], ["Ga", 0.3333, 0.9995, 0.5401], ["Ga", 0.1661, 0.1663, 0.5401], ["Ga", 0.332, 0.4993, 0.5393], ["Ga", 0.5006, 0.8342, 0.5396], ["Ga", 0.5001, 0.3325, 0.5399], ["Ga", 0.669, 0.6679, 0.5394], ["Ga", 0.8357, 0.0017, 0.5399], ["Ga", 0.6675, 0.1665, 0.5398], ["Ga", 0.8343, 0.5008, 0.5402], ["Ga", 0.0008, 0.8342, 0.5405], ["Ga", 0.0005, 0.3334, 0.5403], ["N", 0.0, 0.5, 0.5261], ["N", 0.1667, 0.8333, 0.5261], ["N", 0.0, 0.0, 0.5261], ["N", 0.1667, 0.3333, 0.5261], ["N", 0.3333, 0.6667, 0.5261], ["N", 0.3333, 0.1667, 0.5261], ["N", 0.5, 0.5, 0.5261], ["N", 0.6667, 0.8333, 0.5261], ["N", 0.5, 0.0, 0.5261], ["N", 0.6667, 0.3333, 0.5261], ["N", 0.8333, 0.6667, 0.5261], ["N", 0.8333, 0.1667, 0.5261], ["Ga", 0.0, 0.5, 0.4846], ["Ga", 0.1667, 0.8333, 0.4846], ["Ga", 0.0, 0.0, 0.4846], ["Ga", 0.1667, 0.3333, 0.4846], ["Ga", 0.3333, 0.6667, 0.4846], ["Ga", 0.3333, 0.1667, 0.4846], ["Ga", 0.5, 0.5, 0.4846], ["Ga", 0.6667, 0.8333, 0.4846], ["Ga", 0.5, 0.0, 0.4846], ["Ga", 0.6667, 0.3333, 0.4846], ["Ga", 0.8333, 0.6667, 0.4846], ["Ga", 0.8333, 0.1667, 0.4846], ["N", 0.1667, 0.6667, 0.471], ["N", 0.3333, 1.0, 0.471], ["N", 0.1667, 0.1667, 0.471], ["N", 0.3333, 0.5, 0.471], ["N", 0.5, 0.8333, 0.471], ["N", 0.5, 0.3333, 0.471], ["N", 0.6667, 0.6667, 0.471], ["N", 0.8333, 1.0, 0.471], ["N", 0.6667, 0.1667, 0.471], ["N", 0.8333, 0.5, 0.471], ["N", 0.0, 0.8333, 0.471], ["N", 1.0, 0.3333, 0.471], ["Ga", 0.1667, 0.6667, 0.4296], ["Ga", 0.3333, 1.0, 0.4296], ["Ga", 0.1667, 0.1667, 0.4296], ["Ga", 0.3333, 0.5, 0.4296], ["Ga", 0.5, 0.8333, 0.4296], ["Ga", 0.5, 0.3333, 0.4296], ["Ga", 0.6667, 0.6667, 0.4296], ["Ga", 0.8333, 1.0, 0.4296], ["Ga", 0.6667, 0.1667, 0.4296], ["Ga", 0.8333, 0.5, 0.4296], ["Ga", 0.0, 0.8333, 0.4296], ["Ga", 1.0, 0.3333, 0.4296], ["N", 0.0, 0.5, 0.416], ["N", 0.1667, 0.8333, 0.416], ["N", 0.0, 0.0, 0.416], ["N", 0.1667, 0.3333, 0.416], ["N", 0.3333, 0.6667, 0.416], ["N", 0.3333, 0.1667, 0.416], ["N", 0.5, 0.5, 0.416], ["N", 0.6667, 0.8333, 0.416], ["N", 0.5, 0.0, 0.416], ["N", 0.6667, 0.3333, 0.416], ["N", 0.8333, 0.6667, 0.416], ["N", 0.8333, 0.1667, 0.416], ["Ga", 0.0, 0.5, 0.3745], ["Ga", 0.1667, 0.8333, 0.3745], ["Ga", 0.0, 0.0, 0.3745], ["Ga", 0.1667, 0.3333, 0.3745], ["Ga", 0.3333, 0.6667, 0.3745], ["Ga", 0.3333, 0.1667, 0.3745], ["Ga", 0.5, 0.5, 0.3745], ["Ga", 0.6667, 0.8333, 0.3745], ["Ga", 0.5, 0.0, 0.3745], ["Ga", 0.6667, 0.3333, 0.3745], ["Ga", 0.8333, 0.6667, 0.3745], ["Ga", 0.8333, 0.1667, 0.3745], ["N", 0.1667, 0.6667, 0.3609], ["N", 0.3333, 1.0, 0.3609], ["N", 0.1667, 0.1667, 0.3609], ["N", 0.3333, 0.5, 0.3609], ["N", 0.5, 0.8333, 0.3609], ["N", 0.5, 0.3333, 0.3609], ["N", 0.6667, 0.6667, 0.3609], ["N", 0.8333, 1.0, 0.3609], ["N", 0.6667, 0.1667, 0.3609], ["N", 0.8333, 0.5, 0.3609], ["N", 0.0, 0.8333, 0.3609], ["N", 1.0, 0.3333, 0.3609], ["H", 0.3333, 1.0, 0.3393], ["H", 0.1667, 0.1667, 0.3393], ["H", 0.3333, 0.5, 0.3393], ["H", 0.5, 0.8333, 0.3393], ["H", 0.6667, 0.6667, 0.3393], ["H", 0.6667, 0.1667, 0.3393], ["H", 0.8333, 0.5, 0.3393], ["H", 0.0, 0.8333, 0.3393], ["H", 1.0, 0.3333, 0.3393], ["Ga", 0.9985, 0.4968, 0.001], ["Ga", 0.162, 0.8313, 0.001], ["Ga", 0.9946, 0.9973, 0.0017], ["Ga", 0.1626, 0.3317, 0.9991], ["Ga", 0.3286, 0.6664, 0.0011], ["Ga", 0.3301, 0.1657, 0.9992], ["Ga", 0.4941, 0.4974, 0.996], ["Ga", 0.6625, 0.8346, 0.0014], ["Ga", 0.4963, 0.9967, 0.9987], ["Ga", 0.664, 0.3307, 0.9989], ["Ga", 0.8321, 0.6601, 0.9986], ["Ga", 0.8288, 0.1643, 0.0013], ["N", 0.1622, 0.6655, 0.0143], ["N", 0.3314, 0.9998, 0.013], ["N", 0.1643, 0.1662, 0.0131], ["N", 0.3315, 0.4987, 0.0126], ["N", 0.4955, 0.8319, 0.0142], ["N", 0.4964, 0.334, 0.0122], ["N", 0.6633, 0.6628, 0.0112], ["N", 0.8303, 0.9993, 0.0149], ["N", 0.6606, 0.1637, 0.0134], ["N", 0.8304, 0.4961, 0.0134], ["N", 0.9943, 0.8284, 0.014], ["N", 0.9976, 0.3304, 0.0141], ["Ga", 0.1661, 0.6666, 0.0554], ["Ga", 0.3338, 0.0005, 0.0546], ["Ga", 0.1669, 0.1672, 0.0547], ["Ga", 0.3338, 0.4996, 0.0543], ["Ga", 0.4994, 0.8337, 0.0552], ["Ga", 0.4995, 0.334, 0.054], ["Ga", 0.6659, 0.6652, 0.0539], ["Ga", 0.8331, 0.0002, 0.0556], ["Ga", 0.6653, 0.1663, 0.0547], ["Ga", 0.8328, 0.4995, 0.0547], ["Ga", 0.9989, 0.8321, 0.0551], ["Ga", 0.0001, 0.333, 0.0552], ["N", 0.0, 0.5, 0.0686], ["N", 0.1667, 0.8333, 0.0686], ["N", 0.0, 0.0, 0.0686], ["N", 0.1667, 0.3333, 0.0686], ["N", 0.3333, 0.6667, 0.0686], ["N", 0.3333, 0.1667, 0.0686], ["N", 0.5, 0.5, 0.0686], ["N", 0.6667, 0.8333, 0.0686], ["N", 0.5, 0.0, 0.0686], ["N", 0.6667, 0.3333, 0.0686], ["N", 0.8333, 0.6667, 0.0686], ["N", 0.8333, 0.1667, 0.0686], ["Ga", 0.0, 0.5, 0.1101], ["Ga", 0.1667, 0.8333, 0.1101], ["Ga", 0.0, 0.0, 0.1101], ["Ga", 0.1667, 0.3333, 0.1101], ["Ga", 0.3333, 0.6667, 0.1101], ["Ga", 0.3333, 0.1667, 0.1101], ["Ga", 0.5, 0.5, 0.1101], ["Ga", 0.6667, 0.8333, 0.1101], ["Ga", 0.5, 0.0, 0.1101], ["Ga", 0.6667, 0.3333, 0.1101], ["Ga", 0.8333, 0.6667, 0.1101], ["Ga", 0.8333, 0.1667, 0.1101], ["N", 0.1667, 0.6667, 0.1237], ["N", 0.3333, 1.0, 0.1237], ["N", 0.1667, 0.1667, 0.1237], ["N", 0.3333, 0.5, 0.1237], ["N", 0.5, 0.8333, 0.1237], ["N", 0.5, 0.3333, 0.1237], ["N", 0.6667, 0.6667, 0.1237], ["N", 0.8333, 1.0, 0.1237], ["N", 0.6667, 0.1667, 0.1237], ["N", 0.8333, 0.5, 0.1237], ["N", 0.0, 0.8333, 0.1237], ["N", 1.0, 0.3333, 0.1237], ["Ga", 0.1667, 0.6667, 0.1651], ["Ga", 0.3333, 1.0, 0.1651], ["Ga", 0.1667, 0.1667, 0.1651], ["Ga", 0.3333, 0.5, 0.1651], ["Ga", 0.5, 0.8333, 0.1651], ["Ga", 0.5, 0.3333, 0.1651], ["Ga", 0.6667, 0.6667, 0.1651], ["Ga", 0.8333, 1.0, 0.1651], ["Ga", 0.6667, 0.1667, 0.1651], ["Ga", 0.8333, 0.5, 0.1651], ["Ga", 0.0, 0.8333, 0.1651], ["Ga", 1.0, 0.3333, 0.1651], ["N", 0.0, 0.5, 0.1787], ["N", 0.1667, 0.8333, 0.1787], ["N", 0.0, 0.0, 0.1787], ["N", 0.1667, 0.3333, 0.1787], ["N", 0.3333, 0.6667, 0.1787], ["N", 0.3333, 0.1667, 0.1787], ["N", 0.5, 0.5, 0.1787], ["N", 0.6667, 0.8333, 0.1787], ["N", 0.5, 0.0, 0.1787], ["N", 0.6667, 0.3333, 0.1787], ["N", 0.8333, 0.6667, 0.1787], ["N", 0.8333, 0.1667, 0.1787], ["Ga", 0.0, 0.5, 0.2202], ["Ga", 0.1667, 0.8333, 0.2202], ["Ga", 0.0, 0.0, 0.2202], ["Ga", 0.1667, 0.3333, 0.2202], ["Ga", 0.3333, 0.6667, 0.2202], ["Ga", 0.3333, 0.1667, 0.2202], ["Ga", 0.5, 0.5, 0.2202], ["Ga", 0.6667, 0.8333, 0.2202], ["Ga", 0.5, 0.0, 0.2202], ["Ga", 0.6667, 0.3333, 0.2202], ["Ga", 0.8333, 0.6667, 0.2202], ["Ga", 0.8333, 0.1667, 0.2202], ["N", 0.1667, 0.6667, 0.2338], ["N", 0.3333, 1.0, 0.2338], ["N", 0.1667, 0.1667, 0.2338], ["N", 0.3333, 0.5, 0.2338], ["N", 0.5, 0.8333, 0.2338], ["N", 0.5, 0.3333, 0.2338], ["N", 0.6667, 0.6667, 0.2338], ["N", 0.8333, 1.0, 0.2338], ["N", 0.6667, 0.1667, 0.2338], ["N", 0.8333, 0.5, 0.2338], ["N", 0.0, 0.8333, 0.2338], ["N", 1.0, 0.3333, 0.2338], ["H", 0.3333, 1.0, 0.2554], ["H", 0.1667, 0.1667, 0.2554], ["H", 0.3333, 0.5, 0.2554], ["H", 0.5, 0.8333, 0.2554], ["H", 0.6667, 0.6667, 0.2554], ["H", 0.6667, 0.1667, 0.2554], ["H", 0.8333, 0.5, 0.2554], ["H", 0.0, 0.8333, 0.2554], ["H", 1.0, 0.3333, 0.2554], ["Sc", 0.4871, 0.8209, 0.8194], ["O", 0.4294, 0.7188, 0.7314], ["Sc", 0.0958, 0.0828, 0.8328], ["Sc", 0.2334, 0.0381, 0.7269], ["O", 0.3369, 0.9367, 0.7432], ["O", 0.5301, 0.5119, 0.7293], ["Sc", 0.3475, 0.0049, 0.6589], ["Sc", 0.1532, 0.995, 0.9415], ["Sc", 0.1646, 0.1658, 0.6628], ["O", 0.3477, 0.8468, 0.6809], ["O", 0.0129, 0.1596, 0.8606], ["O", 0.9549, 0.0971, 0.803], ["O", 0.5093, 0.0274, 0.6337], ["O", 0.8364, 0.1652, 0.6353], ["Y", 0.4996, 0.3533, 0.6526], ["O", 0.3235, 0.1635, 0.9591], ["Sc", 0.0963, 0.6152, 0.8184], ["O", 0.2485, 0.0445, 0.8575], ["O", 0.8522, 0.3206, 0.6833], ["O", 0.4663, 0.4791, 0.955], ["O", 0.1777, 0.8381, 0.6361], ["O", 0.0199, 0.4978, 0.6348], ["O", 0.5082, 0.5264, 0.6302], ["O", 0.0975, 0.6965, 0.9071], ["O", 0.1509, 0.4426, 0.9072], ["O", 0.9953, 0.6697, 0.795], ["Sc", 0.2119, 0.6351, 0.8808], ["O", 0.0558, 0.8862, 0.7428], ["Sc", 0.3177, 0.8293, 0.938], ["O", 0.3324, 0.6735, 0.6315], ["O", 0.1616, 0.3096, 0.6348], ["Sc", 0.3217, 0.1986, 0.7859], ["O", 0.5433, 0.2639, 0.8993], ["Sc", 0.3016, 0.6342, 0.7652], ["O", 0.2605, 0.2985, 0.8136], ["Sc", 0.4994, 0.3147, 0.9395], ["Sc", 0.292, 0.4936, 0.8244], ["O", 0.8675, 0.6751, 0.6347], ["Sc", 0.6804, 0.656, 0.703], ["O", 0.8217, 0.1644, 0.9624], ["Sc", 0.5372, 0.8525, 0.8806], ["O", 0.3759, 0.7301, 0.9087], ["O", 0.8792, 0.4059, 0.9096], ["Sc", 0.6691, 0.1579, 0.6601], ["O", 0.4917, 0.9744, 0.9593], ["Sc", 0.9993, 0.3166, 0.8752], ["O", 0.156, 0.3482, 0.9599], ["O", 0.0253, 0.6641, 0.683], ["O", 0.121, 0.4821, 0.8501], ["Sc", 0.5072, 0.0677, 0.768], ["O", 0.3117, 0.6667, 0.9623], ["O", 0.6838, 0.852, 0.6318], ["Sc", 0.782, 0.0898, 0.8244], ["Sc", 0.9911, 0.9902, 0.7679], ["Sc", 0.0959, 0.8609, 0.8792], ["O", 0.2882, 0.7896, 0.7983], ["Sc", 0.4779, 0.8981, 0.7139], ["O", 0.1561, 0.9969, 0.799], ["Sc", 0.0161, 0.3301, 0.6583], ["O", 0.6514, 0.3339, 0.9604], ["O", 0.4429, 0.9473, 0.852], ["O", 0.5715, 0.0324, 0.9022], ["O", 0.9005, 0.0696, 0.7452], ["O", 0.3495, 0.3214, 0.6897], ["Sc", 0.8733, 0.9753, 0.8796], ["Sc", 0.3608, 0.5159, 0.71], ["Sc", 0.0573, 0.4966, 0.7189], ["O", 0.6249, 0.0727, 0.7359], ["O", 0.615, 0.0053, 0.7985], ["Sc", 0.7216, 0.24, 0.8922], ["O", 0.9973, 0.4848, 0.962], ["Sc", 0.9448, 0.5773, 0.934], ["O", 0.1636, 0.839, 0.9616], ["O", 0.9893, 0.9151, 0.9094], ["O", 0.8396, 0.6514, 0.9584], ["Sc", 0.1335, 0.7929, 0.7677], ["O", 0.216, 0.4543, 0.7402], ["O", 0.152, 0.4847, 0.7953], ["O", 0.4309, 0.6435, 0.798], ["O", 0.8644, 0.1645, 0.9069], ["O", 0.6841, 0.0107, 0.6851], ["O", 0.6751, 0.3327, 0.6339], ["Y", 0.8466, 0.4997, 0.6609], ["O", 0.6673, 0.4822, 0.6866], ["Sc", 0.8172, 0.1476, 0.7192], ["O", 0.5235, 0.6568, 0.6847], ["Sc", 0.5103, 0.3337, 0.7151], ["O", 0.1735, 0.1593, 0.755], ["Sc", 0.4173, 0.0721, 0.8828], ["O", 0.3958, 0.6791, 0.8533], ["O", 0.1531, 0.7527, 0.8515], ["Sc", 0.0056, 0.8271, 0.663], ["Y", 0.0654, 0.2872, 0.7682], ["O", 0.6722, 0.8584, 0.9629], ["O", 0.5067, 0.1782, 0.6816], ["O", 0.8064, 0.2422, 0.854], ["O", 0.8407, 0.826, 0.6837], ["Sc", 0.8288, 0.9824, 0.6615], ["Sc", 0.6742, 0.0098, 0.9383], ["O", 0.9891, 0.9798, 0.9631], ["Sc", 0.9766, 0.316, 0.9387], ["O", 0.9955, 0.1609, 0.6812], ["Sc", 0.1943, 0.6756, 0.6604], ["O", 0.183, 0.007, 0.6841], ["O", 0.6941, 0.9235, 0.849], ["O", 0.701, 0.8691, 0.9062], ["O", 0.1756, 0.5036, 0.6843], ["O", 0.0059, 0.9947, 0.6373], ["O", 0.3236, 0.162, 0.6346], ["O", 0.9311, 0.3293, 0.7409], ["O", 0.4311, 0.1179, 0.8026], ["O", 0.4347, 0.2054, 0.7481], ["Sc", 0.2936, 0.9483, 0.8254], ["O", 0.272, 0.9658, 0.9108], ["Sc", 0.5088, 0.6937, 0.6458], ["Sc", 0.3052, 0.5174, 0.9388], ["Y", 0.8113, 0.8146, 0.9398], ["O", 0.967, 0.9016, 0.854], ["O", 0.1396, 0.6469, 0.7457]]}, "definitions": "The barrier for holes is the channel's valence edge less the insulator's, and that for electrons is the insulator's conduction edge less the channel's. By our own rule, the glass's valence edge passes over one filled level for every 20 anions, which in oxides usually puts it 0.2 to 0.7 eV under the highest, and with nitrogen can put it further. Its conduction edge passes over up to as many empty levels that are spread over fewer than ten atoms.", "run_times": ["r²SCAN and HSE06 on the channel's crystal (4 atoms): 11 s on 16 vCPUs (Intel Xeon).", "melt, quench and vibrations of the glass with PET-MAD, 6 runs (105 atoms): 2,386 to 2,603 s each on 4 vCPUs (AMD EPYC).", "r²SCAN relaxation of the glass in the DFT code, 6 runs (105 atoms): 114 to 541 s each on 16 vCPUs (AMD EPYC, Intel Xeon).", "levels of the glass in the DFT code, once with HSE06 and twice with dielectric-dependent PBE0, 6 runs (105 atoms): 215 to 831 s each on 16 vCPUs (AMD EPYC, Intel Xeon).", "melt and quench of the insulator on the channel with PET-MAD, 10 runs (287 atoms): 735 to 1,824 s each on 16 vCPUs (AMD EPYC, Intel Xeon).", "r²SCAN relaxation of the stack in the DFT code, 10 runs (377 atoms): 282 to 968 s each on 16 vCPUs (AMD EPYC, Intel Xeon)."]}